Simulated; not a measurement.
{"formula": "Cu3O2(BO3)", "space_group": "P2_1/c", "property": "magnetic ground state among collinear orders", "method": {"name": "r²SCAN", "program": "dft", "known_error": "On insulators without a U in our tests, it told rightly whether a magnet has a net moment or is an antiferromagnet in 124 of 135, missed measured ordered moments by 0.4 μB on average, and gave an order to 9 of 22 that really have none. Its competing phases and elements may have used one too. Put on one zero, their energies agreed within 0.13 meV per atom in nine of ten, but about one magnetic run in fifty ended in another state."}, "notes": ["The moments are spins alone, and a site's is that within a sphere whose radius is about 0.4 of its atom's shortest bond.", "A label such as Cu1 counts that element's sites, in the structure's order."], "caution": "Some of these results are doubtful; see the notes after them.", "structure": {"cell": {"a": 3.238, "b": 11.666, "c": 9.705, "beta": 101.54}, "sites": [["Cu", "2a", 0, 0, 0], ["Cu", "2d", 0.5, 0, 0.5], ["Cu", "4e", -0.0069, 0.2192, 0.4934], ["Cu", "4e", 0.509, 0.6157, 0.262], ["B", "4e", 0.4797, 0.6371, 0.7442], ["O", "4e", -0.1156, 0.0767, 0.3947], ["O", "4e", 0.0459, 0.1439, 0.0909], ["O", "4e", 0.475, 0.7388, 0.6716], ["O", "4e", 0.4325, 0.537, 0.6669], ["O", "4e", 0.4712, 0.1385, 0.6131]], "relaxed_in": "r²SCAN", "starting_structure": "a calculated one from the Materials Project"}, "values": {"magnetic_order": "antiferromagnetic", "kind_of_order_is_decided_in_this_method": true, "net_moment_μB_per_formula_unit": 0.0, "site_moments_μB": {"Cu1": [0.59, -0.59], "Cu2": [0.74, -0.74], "Cu3": [0.61, -0.61], "Cu4": [0.04, -0.04], "O1": [0.24, -0.24], "O4": [0.04, -0.04], "O5": [0.11, -0.11]}, "list_of_orders": [{"order": "the ground state's order (spins opposed in none of the Cu2–Cu3 pairs at 3.03 Å, all of the Cu1–Cu3 pairs at 3.26 Å and none of the Cu1–Cu2 pairs at 4.81 Å)", "energy_meV_per_magnetic_atom": -13.8}, {"order": "spins opposed in none of the Cu2–Cu3 pairs at 3.03 Å, all of the Cu1–Cu3 pairs at 3.26 Å and all of the Cu1–Cu2 pairs at 4.81 Å", "energy_meV_per_magnetic_atom": -12.4}, {"order": "spins opposed in 1/4 of the Cu2–Cu3 pairs at 3.03 Å, 3/4 of the Cu1–Cu3 pairs at 3.26 Å and none of the Cu1–Cu2 pairs at 4.81 Å", "energy_meV_per_magnetic_atom": -9.7}, {"order": "spins opposed in all of the Cu2–Cu3 pairs at 3.03 Å, all of the Cu1–Cu3 pairs at 3.26 Å and none of the Cu1–Cu2 pairs at 4.81 Å", "energy_meV_per_magnetic_atom": -3.5}, {"order": "parallel spins", "energy_meV_per_magnetic_atom": 0}]}, "ground_state": {"method": "r²SCAN", "program": "dft", "energy_above_hull_meV_per_atom": 28}, "notes_on_the_results": {"notes": ["By their coarse meshes of k-points, the list's energies can be several meV off.", "The crystal's relaxation moved far from the starting structure.", "Spins are parallel out to 3.24 Å, and opposed in all of the Cu1–Cu3 pairs at 3.28 Å and in all at 4.61 Å.", "This is the lowest state found from 65 collinear starts. The list's distances and energies, per magnetic atom, are from rougher runs with fewer k-points, on the structure relaxed from parallel spins. With the two compared states relaxed and with the full k-points, this state lies 16.5 meV per magnetic atom below parallel spins. The list leaves out further states, from −8.8 up. The atoms that count as magnetic here are 2/3 of the Cu.", "Without a U, the gap in r²SCAN of a compound with moments on an open d shell can be several times too narrow."]}}